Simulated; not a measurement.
{"formula": "K4BaGe3O9", "space_group": "C2", "property": "Bader charges", "method": {"name": "r²SCAN, with Bader's analysis of the density", "program": "our DFT code", "known_error": "In our tests on over 100 crystals, our DFT code's and VASP's mean charges of an element differed by 0.01 e in the median, and by about 0.3 e at most, in perchlorates, where our DFT code's match a calculation with all the electrons."}, "notes": ["A Bader charge is not an oxidation state: in a salt it's usually smaller, and in an alloy it also counts how the atoms share the space.", "Our own script averages the atoms' charges, and gives any maximum of the density on a bond between two like atoms of a non-metal or metalloid to those atoms.", "The remaining notes are on the crystal's structure and ground state.", "The gap in r²SCAN is typically 20 to 30% too narrow, by our tests."], "values": {"mean_charges_e": {"K": 0.86, "Ba": 1.61, "Ge": 2.4, "O": -1.36}, "mean_basin_volumes_Å3": {"K": 20.3, "Ba": 24.4, "Ge": 8.4, "O": 18.1}}, "structure": {"cell": {"a": 8.369, "b": 12.365, "c": 11.375, "beta": 90.69}, "sites": [["K", "2a", 0, 0, 0], ["K", "2a", 0, 0.4043, 0], ["K", "2b", 0, 0.4289, 0.5], ["K", "2b", 0, 0.9412, 0.5], ["K", "4c", 0.0535, 0.6289, 0.7549], ["K", "4c", 0.2256, 0.9272, 0.7504], ["Ba", "4c", 0.0087, 0.1853, 0.2741], ["Ge", "4c", 0.1976, 0.7065, 0.024], ["Ge", "4c", 0.1949, 0.6983, 0.4671], ["Ge", "4c", 0.2219, 0.8836, 0.2409], ["O", "2a", 0, 0.6511, 0], ["O", "2b", 0, 0.6463, 0.5], ["O", "4c", 0.0732, 0.4028, 0.7478], ["O", "4c", 0.1002, 0.993, 0.2608], ["O", "4c", 0.1536, 0.7791, 0.3377], ["O", "4c", 0.173, 0.8352, 0.0957], ["O", "4c", 0.2003, 0.0865, 0.5773], ["O", "4c", 0.2127, 0.1137, 0.8837], ["O", "4c", 0.2165, 0.2376, 0.1091], ["O", "4c", 0.2309, 0.2785, 0.4212]], "relaxed_in": "r²SCAN", "starting_structure": "a measured one from the Crystallography Open Database"}, "ground_state": {"method": "r²SCAN", "program": "our DFT code", "energy_above_hull_meV_per_atom": 5, "magnetic_order": "none"}, "run_times": {"this_property": ["Our DFT code, r²SCAN single point with Bader charges (34 atoms, 75 k-points): 37 s on 16 vCPUs (AMD EPYC)."]}}